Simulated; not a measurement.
{"formula": "La3FeSi3", "space_group": "C2/m", "property": "altermagnetism and spin splitting", "method": {"name": "r²SCAN", "program": "dft", "known_error": "Its classing of a given order agreed with a second analysis for all 137 antiferromagnets in our tests, so it is as sure as the calculated order and structure."}, "notes": ["In the calculated order, spins are opposed in half of the Fe–Fe pairs at 3.36 Å and in all at 4.36 Å. The real crystal's pattern can be another.", "The remaining notes are on the crystal's structure and ground state.", "r²SCAN puts the magnetic metals Cr, Fe and Co too low in energy beside many of their compounds, so one that has been made can seem unstable, most of all where that element is among its competing phases.", "r²SCAN can give a metal moments that are too large, or that the real one lacks, and can choose the wrong order."], "caution": "The crystal's structure or ground state is in some doubt; see the notes after the results.", "structure": {"cell": {"a": 11.515, "b": 4.362, "c": 14.2, "beta": 111.18}, "sites": [["La", "4i", 0.0251, 0, 0.3832], ["La", "4i", 0.1075, 0, 0.9206], ["La", "4i", 0.248, 0, 0.2262], ["Fe", "4i", 0.2637, 0, 0.5935], ["Si", "4i", 0.3342, 0, 0.4521], ["Si", "4i", 0.4036, 0, 0.9247], ["Si", "4i", 0.4437, 0, 0.762]], "relaxed_in": "r²SCAN", "starting_structure": "a guess, made by putting other elements into another crystal's structure, and relaxing or resizing it with learned potentials"}, "values": {"is_altermagnet": false, "largest_spin_moment_within_a_sphere_μB": 2.61}, "ground_state": {"method": "r²SCAN", "program": "dft", "energy_above_hull_meV_per_atom": 54, "magnetic_order": "antiferromagnetic"}, "notes_on_the_results": {"notes": ["It isn't an altermagnet, since a translation takes one spin's atoms to the other's, which makes the two spins' bands the same at every k-point. None of the orders that were searched is one.", "The remaining notes are on the crystal's structure and ground state.", "A non-collinear magnetic order, of which none was calculated, is likely to be lower.", "In its magnetic order, a distortion strains the crystal by up to 0.3% and shifts atoms by up to 0.05 Å, which is averaged out in the structure that is given."]}}